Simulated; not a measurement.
{"formula": "Ba3SbP", "space_group": "Cmmm", "property": "relaxed structure and formation energy", "method": {"name": "r²SCAN+rVV10", "program": "dft"}, "notes": ["A learned potential took the relaxation's first steps, and DFT finished it. No distortion of lower symmetry was looked for, except any that an order of spins or orbitals brings, so the crystal may be unstable against one.", "The hull is built from a list of measured and predicted phases of these elements, in the same method. Most of those were relaxed by a learned potential and then loosely by DFT, which in a few left the potential's cell as it was.", "A label such as Ba1 counts that element's sites, in the structure's order.", "The formation energy is relative to bcc Ba, rhombohedral Sb and black P (measured enthalpies usually start from red P or else from white P, which lies higher)."], "caution": "Some of these results are doubtful; see the notes after them.", "structure": {"cell": {"a": 10.999, "b": 16.091, "c": 4.676}, "sites": [["Ba", "4i", 0, 0.3442, 0], ["Ba", "8q", 0.1899, 0.1176, 0.5], ["Sb", "2a", 0, 0, 0], ["Sb", "2c", 0.5, 0, 0.5], ["P", "4e", 0.25, 0.25, 0]], "relaxed_in": "r²SCAN+rVV10", "before_relaxation": {"source": "a calculated one from the Alexandria database", "space_group": "Cmmm", "cell": {"a": 11.181, "b": 16.238, "c": 4.712}, "sites": [["Ba", "4i", 0, 0.3439, 0], ["Ba", "8q", 0.1896, 0.119, 0.5], ["Sb", "2a", 0, 0, 0], ["Sb", "2c", 0.5, 0, 0.5], ["P", "4e", 0.25, 0.25, 0]]}}, "values": {"formation_energy_eV_per_atom": -1.193, "energy_above_hull_meV_per_atom": 86, "cohesive_energy_eV_per_atom": 3.8, "band_gap_eV": 0.08, "gap_is_direct": true, "least_direct_gap_eV": 0.08, "density_g_per_cm3": 4.53, "volume_Å3_per_atom": 41.38, "magnetic_order": "none", "formation_energy_with_spin_orbit_eV_per_atom": -1.196, "band_gap_with_spin_orbit_eV": 0.0, "states_at_fermi_level_with_spin_orbit_per_eV_per_atom": 0.006, "dimensions_of_bonding": 3, "is_polar": false, "nearest_neighbours_Å": {"Ba–P": 3.14, "Ba–Sb": 3.43}, "neighbours": {"Ba1": "2 P at 3.14 Å and 2 Sb at 3.43 Å [BaP₂Sb₂, with angles of 86, 111 and 122°]", "Ba2": "2 P at 3.23 Å (93° apart), 3 Sb (2 at 3.66 and 1 at 3.90 Å) and 1 Ba at 3.78 Å", "Sb1": "8 Ba at 3.66 Å [cube]", "Sb2": "8 Ba (4 at 3.43 and 4 at 3.90 Å)", "P": "6 Ba (2 at 3.14 and 4 at 3.23 Å) [PBa₆ octahedron, angles 82 to 98°]"}, "lowest_mixture_of_other_formulas": [{"formula": "Ba3P2", "space_group": "I-42d", "share_of_atoms": 0.5, "formation_energy_eV_per_atom": -1.259, "structure_is_from": "the Materials Project"}, {"formula": "Ba3Sb2", "space_group": "Pnma", "share_of_atoms": 0.5, "formation_energy_eV_per_atom": -1.299, "structure_is_from": "our own calculations"}], "energy_above_that_mixture_meV_per_atom": 86}, "notes_on_the_results": {"notes": ["The values with spin–orbit coupling rest on a further run, with no atom moved. All the others leave it out. The states at the Fermi level that it has with the coupling are averaged over about 0.1 eV, and the mesh of k-points doesn't resolve so few.", "With a gap as narrow as this crystal's, r²SCAN+rVV10 can put the wrong valley lowest, as it does in Ge.", "Another structure of this formula, one from Alexandria in space group P2_1/c, lies 56 meV per atom below the crystal. That structure has a formation energy of −1.250 eV per atom and 39.4 Å³ per atom, and is listed with 20 atoms in its primitive cell. On its own mesh of k-points, that structure's gap is 1.0 eV in r²SCAN+rVV10 (a full calculation, which looks between those k-points, may find it up to 1 eV narrower, or closed).", "No moments survive from a start with parallel spins.", "The band gap is direct, at Γ.", "With spin–orbit coupling any gap is at most 0.03 eV.", "In r²SCAN+rVV10, a gap as narrow as this crystal's is often half the real one, or less."], "on_the_method": {"known_error": "On compounds with a large volume per atom in our tests, it missed measured formation enthalpies by 0.06 eV per atom and volumes by 1.7% on average. Its competing phases and elements may have used any of our builds. Put on one zero, their energies agreed within 0.13 meV per atom in nine of ten, but about one magnetic run in fifty ended in another state."}}, "run_times": {"relaxation_and_ground_state": ["The learned potential PET-MAD, first guess at the structure, which DFT may not use (10 atoms): 14 s on 4 vCPUs (AMD EPYC).", "r²SCAN+rVV10 single point, 3 runs (10 atoms): from 10 s (96 k-points, light settings) to 12 s (72 k-points) on 4 vCPUs (AMD EPYC), summing to 34 s.", "r²SCAN+rVV10 single point (10 atoms, 96 k-points, spin-polarised, light settings): 8 s on 16 vCPUs (AMD EPYC).", "r²SCAN+rVV10 relaxation, 2 runs (10 atoms): 11 s (210 k-points, 2 steps) and 13 s (96 k-points, 6 steps) on 16 vCPUs (AMD EPYC).", "r²SCAN+rVV10 single point with band energies (10 atoms, 120 k-points, bands at 102 k-points): 14 s on 16 vCPUs (AMD EPYC).", "r²SCAN+rVV10 single point with band energies (10 atoms, 120 k-points, bands at 4 k-points): 19 s on 4 vCPUs (AMD EPYC).", "r²SCAN+rVV10+SOC single point with band energies (10 atoms, 72 k-points, bands at 11 k-points): 18 s on 16 vCPUs (AMD EPYC).", "r²SCAN+rVV10+SOC single point with density of states (10 atoms, 54 k-points, 432-point k-mesh for the density of states): 1.9 min on 16 vCPUs (AMD EPYC).", "Together these used 52 vCPU-minutes."]}}